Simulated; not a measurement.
{"formula": "C3H5N5O6", "space_group": "P-1", "property": "electric field gradients and quadrupole couplings", "method": {"name": "r²SCAN+rVV10", "program": "dft", "known_error": "In our tests on 74 crystals, 83 quadrupole couplings of various elements lay typically 10% from the measured ones, and within 25% four times in five, though small ones can be far off."}, "notes": ["The gradients are for atoms at rest. Vzz is the tensor's principal value of largest size. A coupling is the size of eQVzz/h, for the isotope's tabulated quadrupole moment Q (Stone, IAEA, INDC(NDS)-0833, 2021). A site's number counts its element's sites in the structure's order.", "Our tests had no ²H, and no ¹⁴N in a molecule. Where water or a CH₃, NH₃ or NH₄ group turns, a measured coupling is an average, and can be far smaller.", "The remaining notes are on the crystal's structure and ground state.", "In a crystal of molecules, the gap in r²SCAN+rVV10 was typically 35 to 45% narrower than by G₀W₀ in our tests."], "caution": "Some of these results are doubtful; see the notes after them.", "structure": {"cell": {"a": 6.521, "b": 7.966, "c": 8.424, "alpha": 63.09, "beta": 84.7, "gamma": 66.86}, "sites": [["C", "2i", 0.0467, 0.0063, 0.2577], ["C", "2i", 0.1547, 0.1055, 0.1044], ["C", "2i", 0.3214, 0.2853, 0.9338], ["H", "2i", 0.196, 0.4172, 0.1709], ["H", "2i", 0.2145, 0.2826, 0.4798], ["H", "2i", 0.3583, 0.4305, 0.4505], ["H", "2i", 0.4054, 0.3879, 0.8664], ["H", "2i", 0.4607, 0.2448, 0.3857], ["O", "2i", 0.08, 0.6997, 0.501], ["O", "2i", 0.1946, 0.5013, 0.2306], ["O", "2i", 0.2606, 0.7037, 0.846], ["O", "2i", 0.2789, 0.9606, 0.604], ["O", "2i", 0.309, 0.1714, 0.8623], ["O", "2i", 0.3641, 0.724, 0.3514], ["N", "2i", 0.1631, 0.8035, 0.3751], ["N", "2i", 0.1722, 0.8839, 0.7287], ["N", "2i", 0.1972, 0.0515, 0.9762], ["N", "2i", 0.2291, 0.2537, 0.0823], ["N", "2i", 0.3146, 0.3533, 0.3985]], "relaxed_in": "r²SCAN+rVV10", "starting_structure": "a measured one from the Crystallography Open Database"}, "values": {"sites": {"C1": {"Vzz_1e21_V_per_m2": -4.12, "asymmetry": 0.56}, "C2": {"Vzz_1e21_V_per_m2": -1.32, "asymmetry": 0.81}, "C3": {"Vzz_1e21_V_per_m2": -3.93, "asymmetry": 0.23}, "H1": {"Vzz_1e21_V_per_m2": 2.6, "asymmetry": 0.29, "isotope": "2H", "quadrupole_coupling_size_MHz": 0.179, "highest_NQR_line_MHz": 0.148}, "H2": {"Vzz_1e21_V_per_m2": 2.66, "asymmetry": 0.08, "isotope": "2H", "quadrupole_coupling_size_MHz": 0.184, "highest_NQR_line_MHz": 0.142}, "H3": {"Vzz_1e21_V_per_m2": 2.91, "asymmetry": 0.07, "isotope": "2H", "quadrupole_coupling_size_MHz": 0.201, "highest_NQR_line_MHz": 0.155}, "H4": {"Vzz_1e21_V_per_m2": 2.78, "asymmetry": 0.08, "isotope": "2H", "quadrupole_coupling_size_MHz": 0.192, "highest_NQR_line_MHz": 0.148}, "H5": {"Vzz_1e21_V_per_m2": 2.4, "asymmetry": 0.08, "isotope": "2H", "quadrupole_coupling_size_MHz": 0.166, "highest_NQR_line_MHz": 0.128}, "O1": {"Vzz_1e21_V_per_m2": 21.0, "asymmetry": 0.92, "isotope": "17O", "quadrupole_coupling_size_MHz": 13.0, "highest_NQR_line_MHz": 3.48}, "O2": {"Vzz_1e21_V_per_m2": 26.7, "asymmetry": 0.73, "isotope": "17O", "quadrupole_coupling_size_MHz": 16.5, "highest_NQR_line_MHz": 4.57}, "O3": {"Vzz_1e21_V_per_m2": -20.3, "asymmetry": 1.0, "isotope": "17O", "quadrupole_coupling_size_MHz": 12.6, "highest_NQR_line_MHz": 3.33}, "O4": {"Vzz_1e21_V_per_m2": 21.2, "asymmetry": 0.79, "isotope": "17O", "quadrupole_coupling_size_MHz": 13.1, "highest_NQR_line_MHz": 3.59}, "O5": {"Vzz_1e21_V_per_m2": 16.1, "asymmetry": 0.11, "isotope": "17O", "quadrupole_coupling_size_MHz": 9.99, "highest_NQR_line_MHz": 2.99}, "O6": {"Vzz_1e21_V_per_m2": 21.3, "asymmetry": 0.86, "isotope": "17O", "quadrupole_coupling_size_MHz": 13.2, "highest_NQR_line_MHz": 3.57}, "N1": {"Vzz_1e21_V_per_m2": 1.75, "asymmetry": 0.55, "Vzz_axis": "at 29° to its shortest bond (to O)", "isotope": "14N", "quadrupole_coupling_size_MHz": 0.866, "highest_NQR_line_MHz": 0.767}, "N2": {"Vzz_1e21_V_per_m2": 1.81, "asymmetry": 0.68, "Vzz_axis": "at 35° to its shortest bond (to O)", "isotope": "14N", "quadrupole_coupling_size_MHz": 0.897, "highest_NQR_line_MHz": 0.824}, "N3": {"Vzz_1e21_V_per_m2": 11.8, "asymmetry": 0.81, "Vzz_axis": "at 64° to its shortest bond (to C)", "isotope": "14N", "quadrupole_coupling_size_MHz": 5.82, "highest_NQR_line_MHz": 5.54}, "N4": {"Vzz_1e21_V_per_m2": -6.73, "asymmetry": 0.23, "Vzz_axis": "at 46° to its shortest bond (to C)", "isotope": "14N", "quadrupole_coupling_size_MHz": 3.33, "highest_NQR_line_MHz": 2.69}, "N5": {"Vzz_1e21_V_per_m2": 8.24, "asymmetry": 0.04, "Vzz_axis": "towards a neighbouring O", "isotope": "14N", "quadrupole_coupling_size_MHz": 4.07, "highest_NQR_line_MHz": 3.09}}}, "ground_state": {"method": "r²SCAN+rVV10", "program": "dft", "energy_above_hull_meV_per_atom": 639, "magnetic_order": "none"}, "notes_on_the_results": {"notes": ["By Löwdin's projections, N3's p orbital along the axis of Vzz holds 0.83 electrons, and the two across it 1.37 each on average; N4's p orbital along the axis of Vzz holds 1.53 electrons, and the two across it 1.19 each on average; N5's p orbital along the axis of Vzz holds 1.01 electrons, and the two across it 1.42 each on average. These counts move charge from anions to cations, so they compare only between sites with like neighbours, and to about 0.03 electron. In our tests such counts followed large changes of a gradient, but not always those of about 10%.", "Where the asymmetry is near 1, Vzz's sign and axis say little."]}, "run_times": {"this_property": ["r²SCAN+rVV10 single point with electric field gradients (38 atoms, 120 k-points): 23 s on 16 vCPUs (Intel Xeon).", "r²SCAN+rVV10 single point (38 atoms, 120 k-points): 22 s on 16 vCPUs (Intel Xeon).", "Together these used 12 vCPU-minutes."]}}